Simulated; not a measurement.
{"material": "I4/mmm TiAl₃(001) on Cmcm YGe(001)", "family": "joints between two conductors", "design": {"substrate": "YGe", "film": "TiAl3", "fit": 1}, "method": "One abrupt interface between two stoichiometric slabs in vacuum, at 0 K, with the film strained to the substrate. Indices are on the axes of each space group's standard setting. Each crystal was relaxed beforehand in r²SCAN+rVV10 in VASP. The learned potential PET-MAD ranked its faces and endings, and with D3 chose the arrangement, and but for magnetic metals and some other magnets set the film's thinning and inner displacements and each slab's far face, which DFT holds as they are. r²SCAN+rVV10 in our DFT code (PAW, 480 eV, dipole correction) relaxed up to 6 Å on each side of the interface, and the same atoms of each slab alone, for up to three pairs of endings. The values are those of the pair with the highest work of separation less the cost of its two cuts, which is the potential's less what the bare slabs gain in DFT.", "check_against_measurements": {"summary": "The works were compared with published values for 30 pairs. The 6 pairs of solid elements, whose values rest on estimated surface energies, were 0.27 J/m² off (root mean square), but the 24 of a metal on a carbide, nitride or boride, mostly measured as liquid drops and then raised by 28% (the median by which the solid metals' calculated surface energies exceed their liquids' measured surface tensions), were 1.3 J/m² too high on average, and their differences hardly beat predicting none (1.15 against 1.26 J/m²). The work functions of 41 faces, nearly all of elements, were 0.31 eV off, and 0.11 eV too low on average. Works between other compounds, and the distance, are unchecked. About a fifth of the library was added after this comparison: most of its magnets, ordered alloys and semimetals, every crystal of over 24 atoms, and those with Pr, Nd or a noble gas.", "properties": {"work of separation": {"bar": "missed, with an error in a change of 1.18 J/m², against a bar of 0.45 and 1.44 for predicting no change", "least_change_taken_as_resolved": "1.45 J/m²"}, "contact potential": {"bar": "missed, with an error in a change of 0.41 eV, against a bar of 0.30 and 0.82 for predicting no change", "least_change_taken_as_resolved": "0.45 eV"}}}, "warnings": ["Nothing tests how far the two crystals would react in time, or whether this interface could be grown. Other faces, endings or oxygen contents can give very different values."], "substrate": {"formula": "YGe", "space_group": "Cmcm", "lattice_lengths_A": [4.276, 10.685, 3.942], "face": "(001)", "cells_in_the_ending": 1, "outer_planes_before_relaxing": "YGe, YGe at 2.0 Å", "on_the_relaxed_bare_face": "each element's outermost atom lies at a depth of 0.0 Å for Ge and 0.1 Å for Y", "bare_work_function_eV": 3.25}, "film": {"formula": "TiAl3", "space_group": "I4/mmm", "lattice_lengths_A": [3.816, 3.816, 8.548], "face": "(001)", "cells_in_the_ending": 1, "outer_planes_before_relaxing": "TiAl, Al₂ at 2.1 Å", "on_the_relaxed_bare_face": "each element's outermost atom lies at a depth of 0.0 Å for Al and 0.1 Å for Ti", "note": "The lattice lengths are the unstrained crystal's, and the bare levels the strained film's.", "bare_work_function_eV": 4.38}, "fit": "8 cells of TiAl₃(001) on 5 of YGe(001), with [1-10] along [010], in 114.2 Å² and 156 atoms; the film is strained by −0.9% and −1.0% in the plane and +0.4% along its normal", "values": {"work_of_separation_J_per_m2": 2.26, "shortest_distance_across_A": 2.59, "contact_potential_eV": 1.13}, "standard_errors": {}, "definitions": {"work_of_separation_J_per_m2": "The energy to part the interface into two relaxed slabs, with the film still strained.", "shortest_distance_across_A": "The shortest distance between an atom of the substrate and one of the film.", "contact_potential_eV": "The film's work function less the substrate's, on the bare faces that join."}, "search": ["the learned potential PET-MAD, with D3's dispersion, relaxed 32 placings of 2 pairs of endings, and has a work of separation of 2.27 J/m² for this one", "YGe ends, before relaxing and in one cell of its face, in YGe, YGe at 2.0 Å", "TiAl₃ ends, before relaxing and in one cell of its face, in TiAl, Al₂ at 2.1 Å"], "other_endings": ["in the same DFT with TiAl₃ ending in Al₂, TiAl at 2.1 Å, which ranks 0.39 J/m² behind: contact potential +0.96 eV and work of separation 1.91 J/m², with a bare work function of 4.21 eV for TiAl₃ and Al–Ge nearest across (its joined cell's furthest atom, of Ge, moved 0.54 Å)"], "bonding": "shortest distance across 2.59 Å (Ti–Ge, the film's atom first); contacts within 1.17 times their covalent radii and 0.7 Å of both atoms' shortest: Ti–Ge 7.9 per nm² at 2.59–2.95 Å, Al–Ge 6.1 per nm² at 2.71–2.81 Å, Ti–Y 6.1 per nm² at 2.92–3.38 Å, Al–Y 7.9 per nm² at 2.94–3.43 Å", "structure": {"cell_A": [[0.0, 10.685, 0.0], [-10.691, 5.343, 0.0], [0.0, 0.0, 36.0]], "symbols": "Y Ge Y Ge Y Ge Y Ge Y Ge Y Ge Y Ge Y Ge Y Ge Y Ge Y Ge Y Ge Y Ge Y Ge Y Ge Y Ge Y Ge Y Ge Y Ge Y Ge Y Ge Y Ge Y Ge Y Ge Y Ge Y Ge Y Ge Y Ge Y Ge Y Ge Al Al Ti Al Al Al Ti Al Al Al Ti Al Al Al Ti Al Al Al Ti Al Al Al Ti Al Al Al Ti Al Al Al Ti Al Al Al Ti Al Al Al Ti Al Al Al Ti Al Al Al Ti Al Al Al Ti Al Al Al Ti Al Al Al Ti Al Al Al Ti Al Al Al Ti Al Al Al Ti Al Al Al Ti Al Al Al Ti Al Al Al Ti Al Al Al Ti Al Al Al Ti Al Al Al Ti Al", "substrate_atoms": 60, "positions_from_the_learned_potential_A": [[-4.27, 12.17, 6.57], [-4.27, 4.72, 6.52], [-6.41, 3.93, 8.52], [-6.41, 11.65, 8.53], [-4.27, 12.2, 10.54], [-4.28, 4.49, 10.55], [-6.44, 3.87, 12.52], [-6.44, 11.6, 12.53], [-4.3, 12.19, 14.52], [-4.31, 4.47, 14.44], [-6.43, 3.8, 16.32], [-6.48, 11.5, 16.68], [-2.14, 6.82, 6.57], [-2.13, 10.06, 6.52], [-4.27, 9.27, 8.52], [-4.28, 6.3, 8.53], [-2.14, 6.86, 10.54], [-2.14, 9.83, 10.55], [-4.28, 9.23, 12.5], [-4.28, 6.26, 12.5], [-2.14, 6.86, 14.43], [-2.14, 9.85, 14.44], [-4.21, 9.31, 16.43], [-3.8, 6.36, 16.81], [-10.69, 6.82, 6.57], [-10.69, 10.06, 6.52], [-2.14, 3.93, 8.52], [-2.14, 11.65, 8.53], [-10.69, 6.86, 10.54], [-10.69, 9.83, 10.55], [-2.14, 3.87, 12.51], [-2.14, 11.61, 12.52], [-10.66, 6.85, 14.53], [-10.66, 9.82, 14.46], [-2.15, 3.79, 16.26], [-2.15, 11.54, 16.62], [-8.55, 12.17, 6.57], [-8.55, 4.72, 6.52], [-10.69, 14.61, 8.52], [-10.69, 11.65, 8.53], [-8.55, 12.2, 10.54], [-8.55, 4.49, 10.55], [-10.69, 14.57, 12.51], [-10.68, 11.6, 12.51], [-8.62, 12.17, 14.57], [-8.59, 4.47, 14.49], [-0.06, 9.31, 16.43], [-0.46, 6.34, 16.8], [-6.41, 6.82, 6.57], [-6.41, 10.06, 6.52], [-8.55, 9.27, 8.52], [-8.55, 6.3, 8.53], [-6.41, 6.86, 10.54], [-6.41, 9.83, 10.55], [-8.53, 9.22, 12.52], [-8.53, 6.26, 12.54], [-6.34, 6.83, 14.57], [-6.38, 9.81, 14.49], [-8.53, 9.14, 16.33], [-8.47, 6.16, 16.68], [-3.45, 3.54, 29.48], [-3.46, 11.56, 29.48], [-4.79, 12.89, 27.43], [-2.12, 2.2, 27.37], [-3.45, 11.55, 25.27], [-3.45, 3.54, 25.27], [-2.12, 2.22, 23.14], [-4.79, 12.89, 23.14], [-3.47, 3.58, 20.98], [-3.44, 11.59, 21.02], [-10.15, 7.42, 18.71], [-2.11, 2.32, 18.97], [-6.13, 6.21, 29.48], [-6.13, 3.54, 29.48], [-7.46, 4.88, 27.43], [-4.79, 4.88, 27.37], [-6.12, 3.54, 25.27], [-6.13, 6.21, 25.27], [-4.78, 4.87, 23.14], [-7.45, 4.87, 23.14], [-6.12, 6.18, 20.99], [-6.12, 3.53, 21.0], [-2.12, 5.05, 18.86], [-4.81, 4.78, 18.77], [-8.8, 8.88, 29.48], [-8.8, 6.21, 29.48], [-10.14, 7.55, 27.43], [-7.46, 7.55, 27.37], [-8.8, 6.21, 25.27], [-8.8, 8.88, 25.27], [-7.46, 7.54, 23.15], [-10.14, 7.55, 23.14], [-8.8, 8.88, 21.0], [-8.79, 6.22, 21.02], [-4.82, 7.49, 18.91], [-7.49, 7.58, 18.9], [-0.78, 6.21, 29.48], [-0.78, 3.54, 29.48], [-2.12, 4.88, 27.43], [-10.14, 10.22, 27.37], [-0.78, 3.54, 25.27], [-0.78, 6.21, 25.27], [-10.14, 10.21, 23.14], [-2.12, 4.89, 23.12], [-0.78, 6.23, 20.98], [-0.76, 3.58, 20.99], [-7.39, 10.24, 18.9], [-10.12, 10.13, 18.79], [-3.45, 8.88, 29.48], [-3.46, 6.21, 29.48], [-4.79, 7.55, 27.43], [-2.12, 7.55, 27.37], [-3.45, 6.21, 25.27], [-3.45, 8.88, 25.27], [-2.12, 7.56, 23.16], [-4.79, 7.53, 23.14], [-3.42, 8.86, 21.06], [-3.45, 6.23, 20.98], [-10.12, 12.84, 18.9], [-2.12, 7.71, 18.63], [-6.13, 11.56, 29.48], [-6.13, 8.89, 29.48], [-7.46, 10.22, 27.43], [-4.79, 10.22, 27.37], [-6.12, 8.88, 25.27], [-6.13, 11.55, 25.27], [-4.79, 10.22, 23.16], [-7.47, 10.21, 23.14], [-6.14, 11.57, 21.01], [-6.14, 8.85, 21.06], [-2.12, 10.31, 18.92], [-4.77, 10.15, 19.19], [-8.8, 14.23, 29.48], [-8.8, 11.56, 29.48], [-10.14, 12.89, 27.43], [-7.46, 12.89, 27.37], [-8.8, 11.55, 25.27], [-8.8, 14.23, 25.27], [-7.46, 12.88, 23.14], [-10.14, 12.88, 23.14], [-8.78, 14.19, 21.05], [-8.81, 11.53, 20.99], [-4.76, 12.75, 18.69], [-7.44, 12.92, 18.9], [-0.78, 0.87, 29.48], [-0.78, 8.89, 29.48], [-2.12, 10.22, 27.43], [-10.14, 15.56, 27.37], [-0.78, 8.88, 25.27], [-0.78, 0.87, 25.27], [-10.13, 15.56, 23.16], [-2.12, 10.23, 23.16], [-0.79, 0.91, 21.02], [-0.81, 8.86, 21.06], [-7.54, 4.91, 18.9], [-10.16, 15.5, 19.18]], "relaxed_positions_A": [[-4.27, 12.17, 6.57], [-4.27, 4.72, 6.52], [-6.41, 3.93, 8.52], [-6.41, 11.65, 8.53], [-4.27, 12.2, 10.54], [-4.28, 4.49, 10.55], [-6.44, 3.91, 12.51], [-6.43, 11.66, 12.55], [-4.3, 12.22, 14.58], [-4.31, 4.5, 14.46], [-6.45, 3.78, 16.31], [-6.47, 11.49, 16.72], [-2.14, 6.82, 6.57], [-2.13, 10.06, 6.52], [-4.27, 9.27, 8.52], [-4.28, 6.3, 8.53], [-2.14, 6.86, 10.54], [-2.14, 9.83, 10.55], [-4.27, 9.26, 12.5], [-4.29, 6.31, 12.52], [-2.13, 6.86, 14.46], [-2.14, 9.87, 14.45], [-4.21, 9.33, 16.47], [-3.78, 6.38, 16.85], [-10.69, 6.82, 6.57], [-10.69, 10.06, 6.52], [-2.14, 3.93, 8.52], [-2.14, 11.65, 8.53], [-10.69, 6.86, 10.54], [-10.69, 9.83, 10.55], [-2.14, 3.91, 12.51], [-2.14, 11.66, 12.54], [-10.66, 6.87, 14.58], [-10.66, 9.85, 14.46], [-2.14, 3.8, 16.27], [-2.14, 11.59, 16.72], [-8.55, 12.17, 6.57], [-8.55, 4.72, 6.52], [-10.69, 14.61, 8.52], [-10.69, 11.65, 8.53], [-8.55, 12.2, 10.54], [-8.55, 4.49, 10.55], [-10.7, 14.61, 12.5], [-10.68, 11.66, 12.52], [-8.61, 12.17, 14.61], [-8.6, 4.49, 14.48], [-0.07, 9.34, 16.47], [-0.47, 6.37, 16.84], [-6.41, 6.82, 6.57], [-6.41, 10.06, 6.52], [-8.55, 9.27, 8.52], [-8.55, 6.3, 8.53], [-6.41, 6.86, 10.54], [-6.41, 9.83, 10.55], [-8.53, 9.26, 12.51], [-8.54, 6.31, 12.55], [-6.35, 6.83, 14.62], [-6.36, 9.83, 14.48], [-8.51, 9.13, 16.31], [-8.49, 6.16, 16.72], [-3.46, 3.54, 29.54], [-3.46, 11.56, 29.54], [-4.79, 12.89, 27.48], [-2.12, 2.2, 27.43], [-3.45, 11.55, 25.33], [-3.46, 3.54, 25.33], [-2.12, 2.22, 23.2], [-4.79, 12.89, 23.17], [-3.47, 3.58, 21.03], [-3.45, 11.59, 21.07], [-10.17, 7.43, 18.71], [-2.12, 2.35, 19.04], [-6.13, 6.21, 29.54], [-6.13, 3.54, 29.54], [-7.47, 4.87, 27.48], [-4.79, 4.87, 27.43], [-6.13, 3.54, 25.33], [-6.13, 6.21, 25.33], [-4.79, 4.86, 23.19], [-7.46, 4.87, 23.18], [-6.11, 6.18, 21.02], [-6.12, 3.53, 21.03], [-2.12, 5.06, 18.91], [-4.79, 4.79, 18.8], [-8.8, 8.88, 29.54], [-8.8, 6.21, 29.54], [-10.14, 7.55, 27.48], [-7.47, 7.55, 27.43], [-8.8, 6.21, 25.33], [-8.8, 8.88, 25.33], [-7.47, 7.54, 23.19], [-10.14, 7.55, 23.17], [-8.81, 8.87, 21.03], [-8.78, 6.23, 21.05], [-4.8, 7.5, 18.95], [-7.47, 7.6, 18.87], [-0.78, 6.21, 29.54], [-0.79, 3.54, 29.54], [-2.12, 4.87, 27.48], [-10.14, 10.22, 27.43], [-0.78, 3.54, 25.33], [-0.78, 6.21, 25.33], [-10.14, 10.21, 23.19], [-2.12, 4.89, 23.17], [-0.79, 6.23, 21.02], [-0.77, 3.58, 21.04], [-7.41, 10.24, 18.93], [-10.14, 10.13, 18.81], [-3.46, 8.88, 29.54], [-3.46, 6.21, 29.54], [-4.79, 7.55, 27.48], [-2.12, 7.55, 27.43], [-3.45, 6.21, 25.33], [-3.46, 8.88, 25.33], [-2.12, 7.56, 23.21], [-4.79, 7.53, 23.18], [-3.42, 8.86, 21.1], [-3.45, 6.23, 21.03], [-10.12, 12.84, 18.95], [-2.12, 7.73, 18.67], [-6.13, 11.55, 29.54], [-6.13, 8.88, 29.54], [-7.47, 10.22, 27.48], [-4.79, 10.22, 27.43], [-6.13, 8.88, 25.33], [-6.13, 11.55, 25.33], [-4.8, 10.22, 23.21], [-7.48, 10.21, 23.18], [-6.16, 11.57, 21.05], [-6.15, 8.85, 21.1], [-2.12, 10.31, 18.97], [-4.78, 10.16, 19.23], [-8.8, 14.23, 29.54], [-8.8, 11.56, 29.54], [-10.14, 12.89, 27.48], [-7.47, 12.89, 27.43], [-8.8, 11.55, 25.33], [-8.8, 14.22, 25.33], [-7.46, 12.88, 23.19], [-10.14, 12.88, 23.18], [-8.78, 14.19, 21.09], [-8.82, 11.52, 21.03], [-4.75, 12.77, 18.69], [-7.45, 12.94, 18.88], [-0.78, 0.87, 29.54], [-0.79, 8.88, 29.54], [-2.12, 10.22, 27.48], [-10.14, 15.56, 27.43], [-0.78, 8.88, 25.33], [-0.78, 0.87, 25.33], [-10.13, 15.56, 23.21], [-2.12, 10.23, 23.2], [-0.79, 0.91, 21.07], [-0.81, 8.86, 21.1], [-7.52, 4.9, 18.92], [-10.15, 15.51, 19.23]], "largest_force_eV_per_A": 0.024}, "run_times": ["structure search with the learned potential PET-MAD and D3 (156 atoms): 213 s on 16 vCPUs (Intel Xeon).", "r²SCAN+rVV10 relaxation of a slab in our DFT code, 5 runs (60 to 156 atoms): 41 to 319 s each on 16 vCPUs (AMD EPYC, Intel Xeon).", "r²SCAN+rVV10 single point of a slab in our DFT code, 4 runs (60 to 156 atoms): 55 to 375 s each on 16 vCPUs (AMD EPYC, Intel Xeon).", "r²SCAN+rVV10 single point of a slab in our DFT code (156 atoms): 171 s on 60 vCPUs (Intel Xeon)."]}